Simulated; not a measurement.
{"formula": "CaPt2Ge2", "space_group": "C2/m", "property": "optical response and colour of a metal", "method": {"name": "r²SCAN", "program": "dft", "known_error": "In our tests on 21 metals, its reflectance near 633 nm missed the measured one by 4 percentage points in the median, but by 19 to 28 in copper, TiN and AuAl₂, and in an earlier test by 38 in VN."}, "notes": ["The spectrum is that of independent particles, without local fields or spin–orbit coupling. The free electrons' damping isn't calculated, but taken as 0.1 eV. The transitions between bands are smeared by 0.1 eV, and their lifetimes, which would smooth peaks and dips, are left out.", "A reflectance is a flat surface's at normal incidence, and the colour is that of its mirror reflection in daylight. They and ε are means over polarisations. The film is free-standing and has that mean ε, and the sunlight is AM1.5G. The sphere is far smaller than the wavelength, and a value for a range is a mean over photon energy. The dip is the lowest clear local minimum from 390 to 750 nm, and its place is only rough.", "The lowest plasmon is taken as the first energy at which ε₁ rises through zero with an ε₂ under 2, or under 5 if that zero is sharp. The strongest peak of energy loss can lie far higher. Over 8 eV ε₁ often grazes zero, so the plasmon can be many eV wide, and another zero could have counted. Its energy hasn't been tested against measurement."], "caution": "The crystal's structure or ground state is in some doubt; see the notes after the results.", "values": {"unscreened_plasma_energy_of_free_electrons_eV": 4.69, "least_unscreened_plasma_energy_over_polarisations_eV": 3.79, "polarisation_of_plasmon_and_onset": "in the direction in which the crystal conducts best", "lowest_plasmon_eV": 14.45, "interband_onset_eV": null, "reflectance_percent": {"450 nm": 39, "550 nm": 48, "633 nm": 48, "650 nm": 48}, "permittivity_at_633_nm": {"ε1": 3.4, "ε2": 12}, "dip_in_reflectance": {"wavelength_nm": 420, "reflectance_percent": 37}, "interband_ε2": {"0.5 eV": 31, "0.75 eV": 24, "1 eV": 22, "1.25 eV": 15, "1.5 eV": 14, "2 eV": 12, "3 eV": 11, "5 eV": 6.6}, "colour_CIELAB": {"L*": 74, "a*": -3, "b*": 8, "C*": 9}, "sunlight_absorbed_by_an_opaque_piece_percent": 47, "daylight_through_a_10_nm_film_percent": 32, "width_of_hyperbolic_range_eV": 0.0, "absorption_of_a_small_sphere_in_water_um2_per_um3": {"400 to 700 nm": 19, "700 to 1350 nm": 7.1}, "mean_interband_ε2_from_800_to_2500_nm": 20}, "structure": {"cell": {"a": 5.681, "b": 6.94, "c": 5.451, "beta": 117.34}, "sites": [["Ca", "2a", 0, 0, 0], ["Pt", "4h", 0, 0.2141, 0.5], ["Ge", "4i", 0.3957, 0, 0.7249]], "relaxed_in": "r²SCAN", "starting_structure": "a calculated one from the Alexandria database"}, "ground_state": {"method": "r²SCAN", "program": "dft", "energy_above_hull_meV_per_atom": 23, "magnetic_order": "none"}, "notes_on_the_results": {"notes": ["The free electrons' plasma energy is 4.69 eV (5.2 nearly perpendicular to the ab plane, 4.9 along b and 3.8 at 6° from a). The plasmon is given for light polarised in the direction in which the crystal conducts best. That polarisation's ε₁ first rises through zero at 2.73 eV, but with an ε₂ of 5.4 that is too damped to count as a plasmon. The lowest zero that is sharp, or has little loss, is the plasmon at 14.45 eV.", "Up to 8 eV, the mean ε₂ of the transitions between bands has a local peak of 31 at 0.5 eV. For light polarised in the direction in which the crystal conducts best, the ε₂ of the transitions between bands is already over 1 at 0.3 eV, the lowest energy that is looked at, so no onset is given. A clear window, in which it stays under 1 just above the plasmon, is looked for only where the plasmon lies under 5 eV.", "At 633 nm, by axis, ε is −5.2 + 8.6i nearly perpendicular to the ab plane, 2.7 + 16i along b and 13 + 12i at 6° from a. Depending on the polarisation, the reflectance runs from 40 to 56%, a contrast of 16 points.", "Between 0.5 and 5 eV, a small sphere of it in water absorbs with its most prominent peak at 2.68 eV, where its cross-section for each volume is 24 μm² per μm³ and ε is 0.12 + 5.0i for the polarisation that absorbs most. By 5 eV that cross-section has risen further, to 55. The sphere's plasmon needs ε₁ near −3.5 and a small ε₂.", "From 3.34 eV to 6.94 eV, ε₁ is negative for one polarisation and positive for another, and that is the widest of several such stretches. But to count as hyperbolic it has to be larger in size than ε₂ in both, and no such range is 0.05 eV wide. Within that stretch it comes nearest at 3.96 eV, where ε is −3.0 + 10i along b and 2.2 + 7.4i at 39° from c.", "The remaining notes are on the crystal's structure and ground state.", "The crystal lies 23 meV per atom above another structure of this formula, one from OQMD in space group P2_1/c.", "Another structure of this formula, one from the Materials Project in space group P4/nmm, lies 8 meV per atom below the crystal."]}, "run_times": {"this_property": ["r²SCAN single point with independent-particle optics (5 atoms, 800 k-points, 83 bands, k·p interpolation between the k-points): 43 s on 4 vCPUs (AMD EPYC)."]}}